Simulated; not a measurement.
{"formula": "K3Ce2YO6", "space_group": "C2/m", "property": "band gap", "method": {"name": "HSE06, without phonons or spin–orbit coupling", "program": "dft", "known_error": "We have no test on such magnets, and in our tests on 44 magnetic insulators of 3d metals HSE06 missed the measured gap by 0.7 eV on average."}, "notes": ["Coordinates of k are in the reciprocal axes of the conventional cell.", "The remaining notes are on the crystal's structure and ground state.", "r²SCAN+U can choose the wrong magnetic order, or give one to a crystal that really has none."], "values": {"band_gap_eV": 2.83, "gap_type": "direct", "valence_top_at": "zone-boundary point k = (0, 1, 0)", "conduction_bottom_at": "zone-boundary point k = (0, 1, 0)", "least_direct_gap_eV": 2.83, "sizes_of_the_largest_moments_within_atomic_spheres_μB": {"Ce": 0.93}}, "structure": {"cell": {"a": 6.222, "b": 10.776, "c": 6.545, "beta": 108.47}, "sites": [["K", "2a", 0, 0, 0], ["K", "4g", 0, 0.3354, 0], ["Ce", "4h", 0, 0.1668, 0.5], ["Y", "2d", 0, 0.5, 0.5], ["O", "4i", 0.2419, 0, 0.6898], ["O", "8j", 0.2241, 0.3393, 0.6902]], "relaxed_in": "r²SCAN+U (U = 1 eV on Ce)", "starting_structure": "a calculated one from the Alexandria database"}, "ground_state": {"method": "r²SCAN+U", "program": "dft", "energy_above_hull_meV_per_atom": 6, "band_gap_eV": 1.35, "magnetic_order": "antiferromagnetic"}, "notes_on_the_results": {"notes": ["The valence bands are as high at Γ, to within 0.01 eV."]}, "run_times": {"this_property": ["HSE06 single point with band energies (12 atoms, 36 k-points, bands at 3 k-points, spin-polarised): 3.1 min on 16 vCPUs (Intel Xeon)."]}}